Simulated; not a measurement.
{"material": "amorphous SiO₂/largely crystalline HfO₂ with an oxide layer of 50% Ca and 50% Zr", "family": "dipole layers between amorphous silica and largely crystalline hafnia", "design": {"dopant": "Zr", "codopant": "Ca", "share": 50}, "added_cations_1e14_per_cm2": {"Ca": 3.63, "Zr": 3.63}, "method": "Learned potentials made this structure. NEP89 quenched the two films, and PET-MAD relaxed them, and then, with every mass set to 25 u, melted the middle of the stack at 5000 K, held it at 3200 K for 4.5 ps, cooled it to 1400 K in 9 ps and then to 100 K, and relaxed it. r²SCAN at 500 eV (PAW, Γ point, dipole correction) then relaxed it for up to 12 steps, towards 0.12 eV/Å. Atoms tagged 0 stayed where the potentials put them, and those tagged 2 moved as one body. The undoped stacks' and crystalline oxides' values were calculated beforehand in the DFT code, with the same PAW files. A threshold shift is the vacuum step of a blank, which is the same stack with a layer of HfO₂, less this stack's.", "check_against_measurements": "This method missed its check: for six elements, differences between mean shifts were 0.32 V off, where 0.25 was allowed and predicting no change gives 0.44. That supports a large change's direction, and not its size. The other quantities are unchecked. No measured shift was compared for Ca. No measured shift was compared for Zr.", "limits": "There is no silicon channel, gate metal or fixed charge, and the layer was put at the interface by hand. The potentials have no explicit long-range electrostatics. PET-MAD's energies favour large dipoles more than r²SCAN's do, so it probably exaggerates differences between layers. The slab's free faces can set its gap. The melt's height is fixed by an assumed volume for each oxide, which the added thickness mostly repeats.", "note": "This is one small glass. Its step scatters from glass to glass by 0.6 to 1.2 V, depending on the layer, so only the mean of many is a prediction. A state's shares are as the DFT code divides it among the atoms, and another division would give other shares.", "zero_of_the_shifts": "The blank only adds HfO₂ to HfO₂, which should shift nothing, yet its vacuum step lies 0.26 ± 0.05 V from that of the stack with no layer, for an unknown cause. So the zero of these shifts is unsure by about that much, and those from the blank were mostly more negative than the measured ones.", "threshold_shift_of_all_cells_V": {"mean": -0.482, "standard_error": 0.075, "cells": 127, "mean_from_the_stack_with_no_layer": -0.213}, "r2SCAN": {"vacuum_step_hafnia_less_silica_eV": -1.391, "slab_gap_eV": 4.007, "highest_filled_state_shares": {"O": 0.95, "Si": 0.0, "Hf": 0.05, "Ca": 0.0, "Zr": 0.0}, "lowest_empty_state_shares": {"O": 0.41, "Si": 0.01, "Hf": 0.07, "Ca": 0.07, "Zr": 0.44}, "threshold_shift_V": 0.101, "largest_force_left_eV_per_angstrom": 0.104, "dopants": {"Ca": {"effective_coordination_number": 5.5, "oxygen_bond_angstrom": 2.396, "share_of_its_oxygens_on_Si": 0.3, "share_of_its_oxygens_on_Hf": 0.75}, "Zr": {"effective_coordination_number": 5.5, "oxygen_bond_angstrom": 2.1, "share_of_its_oxygens_on_Si": 0.55, "share_of_its_oxygens_on_Hf": 0.45}}, "Si_O_Si_bridges": 42, "oxygens_on_one_Si": 12, "O_O_bonds": 0}, "structure_from_the_learned_potentials": {"cell_angstrom": [10.5, 10.5, 29.0], "elements": "O Si O Si O O O Si Si Si Si O O O O O O O Si O O O O O O O O Si Si O O O Si Si Si Si O O O O O Si O Si Si O O Si O O O Si Si Si O O Si O O O O O O O O O O Si Si O O Si O O O Hf Hf O O O O Hf Hf O O Hf O O O Hf Hf O Hf O O O O O O Hf Hf Hf O Hf Hf O O O O O O O O O Hf Hf Hf O O O O Hf Hf O O O Hf O O Hf O Hf Hf O Hf O O O O Hf O O O O O O O Ca Zr Ca Zr O Zr Ca O O Ca Zr O O O O O O", "tags": "00011100100010000111001100100010110000110000111000011111110011111011111012211122112222122111112111222211121111111112222122222211112121212212222211111111111111111111", "positions_angstrom": [[5.39, 8.342, 5.924], [2.246, 3.444, 6.008], [2.34, 6.485, 7.992], [0.652, 9.069, 11.22], [9.067, 5.349, 10.725], [3.644, 9.142, 12.657], [1.194, 2.421, 5.29], [0.856, 8.887, 6.506], [7.724, 4.566, 10.223], [4.861, 2.137, 6.622], [2.404, 6.354, 6.363], [0.125, 1.775, 7.615], [9.84, 9.353, 10.307], [1.341, 10.381, 6.069], [5.27, 7.155, 8.239], [6.27, 3.005, 6.634], [5.158, 4.375, 8.483], [3.165, 3.704, 9.947], [1.029, 1.603, 11.474], [5.101, 6.946, 12.532], [3.773, 2.955, 5.715], [7.704, 4.504, 8.518], [10.108, 2.126, 12.069], [3.933, 4.673, 12.2], [3.962, 6.274, 5.994], [1.108, 8.76, 8.104], [1.871, 8.285, 10.415], [6.443, 4.4, 7.487], [5.823, 9.786, 6.538], [7.312, 9.922, 5.949], [7.538, 0.22, 10.469], [1.628, 7.661, 5.768], [5.43, 5.361, 12.24], [3.888, 10.236, 13.859], [0.986, 2.712, 8.595], [5.941, 8.342, 9.095], [6.418, 5.698, 6.495], [5.719, 9.681, 8.166], [1.173, 0.01, 11.806], [6.141, 6.878, 15.273], [4.353, 1.982, 8.173], [0.433, 1.247, 6.112], [5.031, 0.62, 6.064], [8.786, 10.09, 6.501], [9.765, 7.756, 13.721], [5.005, 8.506, 10.402], [2.511, 0.11, 14.708], [1.553, 7.498, 9.005], [9.752, 8.802, 6.238], [9.444, 0.815, 5.65], [1.853, 4.984, 5.673], [2.652, 3.993, 11.453], [0.107, 5.186, 10.219], [5.012, 8.485, 12.009], [0.179, 8.076, 12.422], [2.175, 2.584, 12.137], [8.689, 2.82, 12.514], [5.325, 2.35, 10.554], [0.121, 3.906, 9.242], [8.699, 10.322, 8.117], [7.529, 8.296, 9.431], [6.366, 5.255, 10.882], [4.614, 9.362, 15.092], [0.312, 6.563, 9.434], [1.268, 1.73, 9.869], [2.088, 3.343, 7.607], [1.319, 4.954, 11.318], [8.423, 9.697, 9.592], [4.543, 3.093, 9.338], [7.913, 3.165, 11.072], [7.638, 1.682, 13.094], [5.295, 6.881, 6.638], [6.336, 2.612, 18.028], [7.954, 0.591, 23.706], [7.626, 9.341, 21.892], [5.056, 5.904, 19.463], [2.572, 3.919, 17.131], [9.115, 7.33, 19.443], [10.395, 0.596, 23.655], [5.097, 9.347, 21.696], [4.168, 6.884, 17.568], [7.232, 0.757, 18.111], [1.263, 4.091, 22.181], [2.703, 4.089, 23.708], [5.144, 7.595, 23.654], [9.1, 5.841, 23.281], [6.519, 0.445, 20.012], [7.954, 4.091, 23.71], [2.376, 2.341, 21.893], [10.445, 2.448, 19.434], [7.632, 7.706, 18.13], [9.038, 4.043, 19.839], [7.623, 4.106, 18.349], [8.865, 2.073, 18.07], [2.704, 0.59, 23.707], [3.688, 2.229, 16.59], [2.861, 9.435, 17.282], [8.629, 9.705, 18.418], [7.626, 2.342, 21.894], [3.848, 5.84, 23.282], [3.849, 9.339, 23.281], [6.513, 4.092, 22.182], [0.543, 8.548, 17.626], [10.389, 5.634, 19.566], [2.427, 7.701, 18.361], [2.376, 9.341, 21.893], [1.094, 4.058, 20.097], [2.102, 7.398, 15.657], [8.169, 7.608, 13.553], [8.568, 7.135, 16.44], [3.784, 7.792, 19.822], [1.099, 7.642, 20.03], [6.237, 4.29, 20.036], [9.572, 5.081, 17.701], [5.144, 9.329, 19.634], [1.263, 0.591, 22.182], [9.1, 2.341, 23.283], [10.395, 4.096, 23.652], [10.349, 2.348, 21.697], [1.081, 2.668, 17.794], [7.954, 7.591, 23.707], [1.264, 7.591, 22.179], [9.099, 9.341, 23.282], [2.704, 7.589, 23.705], [10.348, 9.35, 21.696], [10.347, 5.85, 21.696], [10.224, 9.172, 19.504], [6.167, 9.172, 17.849], [0.558, 0.522, 19.884], [4.229, 6.717, 15.646], [2.376, 5.839, 21.893], [4.294, 0.338, 16.735], [6.513, 7.591, 22.181], [6.28, 0.719, 16.279], [6.513, 0.59, 22.181], [6.639, 5.905, 18.136], [7.626, 5.84, 21.895], [10.395, 7.596, 23.652], [6.373, 7.65, 20.011], [3.849, 2.34, 23.283], [5.098, 2.346, 21.699], [5.144, 4.095, 23.654], [5.145, 0.592, 23.653], [5.097, 5.849, 21.698], [6.227, 4.775, 13.524], [3.928, 4.815, 15.729], [10.046, 6.284, 14.411], [5.636, 3.089, 15.408], [1.435, 9.253, 15.773], [6.877, 9.073, 14.77], [0.125, 6.308, 16.397], [10.198, 8.914, 14.816], [6.289, 1.027, 11.79], [4.663, 2.546, 19.526], [4.301, 0.436, 18.72], [4.742, 1.03, 13.398], [9.825, 3.171, 16.061], [7.782, 5.691, 14.649], [8.876, 3.933, 13.66], [1.053, 4.576, 15.889], [6.178, 9.478, 12.532], [7.638, 4.24, 16.108], [3.754, 4.485, 18.744], [1.456, 5.941, 18.072]]}, "structure_after_r2SCAN": {"cell_angstrom": [10.5, 10.5, 29.0], "elements": "O Si O Si O O O Si Si Si Si O O O O O O O Si O O O O O O O O Si Si O O O Si Si Si Si O O O O O Si O Si Si O O Si O O O Si Si Si O O Si O O O O O O O O O O Si Si O O Si O O O Hf Hf O O O O Hf Hf O O Hf O O O Hf Hf O Hf O O O O O O Hf Hf Hf O Hf Hf O O O O O O O O O Hf Hf Hf O O O O Hf Hf O O O Hf O O Hf O Hf Hf O Hf O O O O Hf O O O O O O O Ca Zr Ca Zr O Zr Ca O O Ca Zr O O O O O O", "tags": "00011100100010000111001100100010110000110000111000011111110011111011111012211122112222122111112111222211121111111112222122222211112121212212222211111111111111111111", "positions_angstrom": [[5.39, 8.342, 5.924], [2.246, 3.444, 6.008], [2.34, 6.485, 7.992], [0.789, 9.13, 11.115], [9.088, 5.337, 10.728], [3.723, 9.273, 12.544], [1.194, 2.421, 5.29], [0.856, 8.887, 6.506], [7.737, 4.592, 10.203], [4.861, 2.137, 6.622], [2.404, 6.354, 6.363], [0.125, 1.775, 7.615], [9.926, 9.382, 10.264], [1.341, 10.381, 6.069], [5.27, 7.155, 8.239], [6.27, 3.005, 6.634], [5.158, 4.375, 8.483], [3.184, 3.725, 9.946], [1.128, 1.63, 11.426], [5.119, 7.006, 12.608], [3.773, 2.955, 5.715], [7.704, 4.504, 8.518], [10.168, 2.112, 11.928], [4.01, 4.73, 12.163], [3.962, 6.274, 5.994], [1.108, 8.76, 8.104], [2.004, 8.342, 10.322], [6.443, 4.4, 7.487], [5.823, 9.786, 6.538], [7.312, 9.922, 5.949], [7.664, 0.274, 10.448], [1.628, 7.661, 5.768], [5.505, 5.422, 12.211], [4.103, 10.363, 13.704], [0.986, 2.712, 8.595], [5.941, 8.342, 9.095], [6.418, 5.698, 6.495], [5.719, 9.681, 8.166], [1.288, 0.047, 11.761], [6.519, 7.02, 15.082], [4.353, 1.982, 8.173], [0.433, 1.247, 6.112], [5.031, 0.62, 6.064], [8.786, 10.09, 6.501], [10.019, 7.814, 13.556], [4.998, 8.416, 10.386], [2.811, 0.316, 14.62], [1.553, 7.498, 9.005], [9.752, 8.802, 6.238], [9.444, 0.815, 5.65], [1.853, 4.984, 5.673], [2.707, 4.039, 11.455], [0.134, 5.185, 10.231], [5.076, 8.532, 11.973], [0.42, 8.07, 12.262], [2.234, 2.621, 12.138], [8.799, 2.845, 12.43], [5.375, 2.408, 10.516], [0.121, 3.906, 9.242], [8.699, 10.322, 8.117], [7.533, 8.323, 9.452], [6.396, 5.342, 10.826], [4.856, 9.434, 14.869], [0.323, 6.582, 9.475], [1.373, 1.738, 9.83], [2.088, 3.343, 7.607], [1.357, 4.971, 11.312], [8.481, 9.69, 9.588], [4.543, 3.105, 9.321], [7.902, 3.172, 11.044], [7.771, 1.737, 13.085], [5.295, 6.881, 6.638], [6.795, 2.642, 17.701], [8.496, 0.64, 23.337], [8.168, 9.39, 21.523], [5.543, 5.964, 19.115], [2.977, 4.061, 16.834], [9.616, 7.378, 19.127], [10.937, 0.645, 23.286], [5.64, 9.397, 21.327], [4.603, 6.953, 17.196], [7.681, 0.8, 17.754], [1.806, 4.14, 21.812], [3.245, 4.139, 23.338], [5.686, 7.645, 23.285], [9.642, 5.89, 22.912], [7.04, 0.473, 19.651], [8.496, 4.14, 23.341], [2.919, 2.39, 21.524], [10.922, 2.491, 19.064], [8.117, 7.762, 17.834], [9.535, 4.088, 19.515], [8.084, 4.141, 18.04], [9.317, 2.129, 17.719], [3.246, 0.639, 23.338], [4.12, 2.355, 16.403], [3.212, 9.523, 17.063], [9.131, 9.767, 18.064], [8.168, 2.392, 21.525], [4.391, 5.89, 22.913], [4.392, 9.389, 22.912], [7.056, 4.142, 21.813], [0.958, 8.499, 17.297], [10.877, 5.667, 19.219], [2.91, 7.733, 18.037], [2.918, 9.39, 21.524], [1.604, 4.095, 19.717], [2.512, 7.468, 15.33], [8.431, 7.742, 13.379], [8.98, 7.135, 16.137], [4.296, 7.828, 19.482], [1.611, 7.698, 19.684], [6.722, 4.33, 19.684], [10.037, 5.119, 17.365], [5.647, 9.365, 19.286], [1.805, 0.64, 21.813], [9.642, 2.391, 22.914], [10.937, 4.146, 23.282], [10.891, 2.397, 21.328], [1.496, 2.748, 17.405], [8.497, 7.64, 23.338], [1.806, 7.64, 21.81], [9.641, 9.39, 22.913], [3.246, 7.639, 23.336], [10.89, 9.4, 21.326], [10.89, 5.899, 21.327], [10.706, 9.22, 19.162], [6.673, 9.216, 17.506], [1.057, 0.57, 19.497], [4.591, 6.768, 15.264], [2.918, 5.889, 21.524], [4.617, 0.448, 16.479], [7.056, 7.64, 21.812], [6.612, 0.752, 15.966], [7.055, 0.64, 21.812], [7.118, 5.964, 17.822], [8.169, 5.89, 21.526], [10.937, 7.645, 23.283], [6.892, 7.713, 19.664], [4.391, 2.389, 22.914], [5.641, 2.396, 21.33], [5.686, 4.144, 23.285], [5.687, 0.642, 23.284], [5.64, 5.899, 21.328], [6.409, 4.858, 13.418], [4.314, 4.874, 15.431], [10.318, 6.306, 14.136], [6.06, 3.113, 15.18], [1.798, 9.295, 15.536], [7.136, 9.222, 14.577], [0.55, 6.375, 16.071], [10.532, 8.94, 14.643], [6.425, 1.146, 11.703], [5.106, 2.623, 19.178], [4.771, 0.487, 18.439], [4.95, 1.155, 13.253], [10.255, 3.267, 15.721], [8.085, 5.806, 14.492], [9.102, 3.999, 13.481], [1.477, 4.676, 15.526], [6.268, 9.527, 12.401], [8.026, 4.311, 15.873], [4.228, 4.585, 18.427], [1.93, 5.967, 17.72]]}, "run_times": ["melt and quench of 2 cells with the learned potential PET-MAD, 64 runs (164 atoms): 1,963 to 5,732 s each on 4 vCPUs (AMD EPYC, Intel Xeon).", "r²SCAN relaxation, 127 runs (164 atoms): 104 to 916 s each on 16 vCPUs (AMD EPYC, Intel Xeon).", "HSE06 single point, 4 runs (164 atoms): 477 to 692 s each on 16 vCPUs (AMD EPYC, Intel Xeon)."]}